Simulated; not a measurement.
{"formula": "MgHg4S5", "space_group": "P3m1", "property": "surface energy and band edges", "of": {"face": "(1 1 -2 0)", "termination": "MgHg4S5, with MgHg4S5 at 2.07 Å beneath it as cut"}, "method": {"name": "r²SCAN+rVV10 on a slab, with HSE06 for the band edges that are marked so", "program": "dft", "known_error": "In our tests on ten faces, ionisation energies were on average 0.4 eV off in HSE06 and 0.8 in r²SCAN, and up to 1.1 and 1.7 too low (MgO), and seven faces' affinities 0.3 and 0.4 eV off on average, and up to 0.9 and 1.2; the surface energy is untested."}, "notes": ["The cut breaks 6.6 Hg–S (2.54 to 2.55 Å) and 1.7 Mg–S (2.48 Å) bonds per nm², for the two new faces together.", "The slab is bare and stoichiometric. A learned potential (PET-OMat) chose its cut and starting positions, from which r²SCAN+rVV10 relaxed it, with its middle held. A reconstruction may have been missed.", "The remaining notes are on the crystal's structure and ground state.", "The ground state's two gaps alone don't show whether spin–orbit coupling has inverted the bands."], "caution": "Some of these results are doubtful; see the notes after them.", "values": {"surface_energy_J_per_m2": 0.37, "ionisation_energy_eV": 5.41, "electron_affinity_eV": 5.23, "ionisation_energy_hse06_eV": 5.72, "electron_affinity_hse06_eV": 4.98, "gap_at_face_eV": 0.18, "tensile_surface_stress_averaged_over_directions_N_per_m": 0.3, "outer_atoms_move_out_from_slab_middle_A": {"Mg": -0.79, "Hg": {"least": -0.27, "greatest": -0.1}, "S": {"least": -0.16, "greatest": 0.16}}}, "structure": {"cell": {"a": 4.138, "c": 33.705}, "sites": [["Mg", "1a", 0, 0, 0], ["Mg", "1a", 0, 0, 0.1949], ["Hg", "1a", 0, 0, 0.3927], ["Hg", "1a", 0, 0, 0.596], ["Hg", "1a", 0, 0, 0.7995], ["Hg", "1b", "1/3", "2/3", 0.0954], ["Hg", "1b", "1/3", "2/3", 0.2905], ["Hg", "1b", "1/3", "2/3", 0.4943], ["Hg", "1b", "1/3", "2/3", 0.6977], ["Hg", "1b", "1/3", "2/3", 0.901], ["S", "1a", 0, 0, 0.1221], ["S", "1a", 0, 0, 0.3169], ["S", "1a", 0, 0, 0.5203], ["S", "1a", 0, 0, 0.7237], ["S", "1a", 0, 0, 0.9272], ["S", "1b", "1/3", "2/3", 0.0196], ["S", "1b", "1/3", "2/3", 0.2145], ["S", "1b", "1/3", "2/3", 0.4185], ["S", "1b", "1/3", "2/3", 0.622], ["S", "1b", "1/3", "2/3", 0.8254]], "relaxed_in": "r²SCAN+rVV10", "starting_structure": "a calculated one from the Alexandria database", "slab": {"atoms": 160, "thickness_A": 16.6, "surface_cell": {"a": 7.17, "b": 33.71, "gamma": 90.0}}}, "ground_state": {"method": "r²SCAN+rVV10", "program": "dft", "energy_above_hull_meV_per_atom": 52, "magnetic_order": "none"}, "notes_on_the_results": {"notes": ["Relaxing moves Hg atoms by up to 1.3 Å, so the values are of a face that has rearranged, and may no longer end as it was cut.", "The values leave out spin–orbit coupling, which takes the crystal's gap from 0.18 to 0.13 eV, and can move both band edges. If it inverts the bands, the real face may have states that cross the gap.", "The remaining notes are on the crystal's structure and ground state.", "In r²SCAN+rVV10, a gap as narrow as this crystal's is often half the real one, or less."]}, "run_times": {"this_property": ["The learned potential PET-OMat, first guess at the structure, which DFT may not use (20 atoms): 8 s on 4 vCPUs (AMD EPYC).", "The learned potential PET-OMat, screening and relaxations of candidate slabs, 3 runs (at most 128 atoms): from 82 s (1 face) to 12 min (15 faces) on 16 vCPUs (AMD EPYC), summing to 18 min.", "r²SCAN+rVV10 relaxation in a fixed cell, 8 runs (cell with vacuum): from 86 s (60 atoms, 6 k-points, 5 steps) to 8.2 min (100 atoms, 18 k-points, 8 steps) on 16 vCPUs (AMD EPYC), summing to 28 min.", "r²SCAN+rVV10 single point, 16 runs: from 29 s (60 atoms, 4 k-points, cell with vacuum) to 6.5 min (100 atoms, 28 k-points, cell with vacuum) on 16 vCPUs (AMD EPYC), summing to 40 min.", "r²SCAN+rVV10 single point, 3 runs (20 atoms): from 68 s (68 k-points) to 76 s (70 k-points) on 4 vCPUs (AMD EPYC), summing to 3.5 min.", "r²SCAN+rVV10 single point with band energies, 2 runs (cell with vacuum): 4.7 min (100 atoms, 7 k-points, bands at 15 k-points) and 9.2 min (160 atoms, 4 k-points, bands at 11 k-points) on 16 vCPUs (AMD EPYC).", "r²SCAN+rVV10 single point with band energies (20 atoms, 49 k-points, bands at 1 k-point): 19 s on 4 vCPUs (AMD EPYC).", "HSE06 single point, 4 runs: from 68 s (20 atoms, 49 k-points) to 9.1 min (100 atoms, 3 k-points, cell with vacuum) on 16 vCPUs (AMD EPYC), summing to 24 min.", "HSE06 single point with band energies (20 atoms, 49 k-points, bands at 4 k-points): 2.4 min on 16 vCPUs (AMD EPYC).", "Together these used 34 vCPU-hours.", "These runs were for 4 cuts of its faces together."]}}